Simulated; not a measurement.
{"material": "amorphous La₂Si₂O₇", "defect": "Al in place of Si", "method": "These results are calculated by density functional theory, in the hybrid HSE06 unless a key names another functional. The film is modelled by 6 periodic cells, with no surface, which were chosen from 8 for a low energy, a wide gap and few dangling bonds. First the learned potential PET-MAD-S 1.6 quenched them from the melt at about 70 K/ps, with springs to keep hot anions from pairing. r²SCAN then aged each by keeping whichever of over 100 local disturbances lowered it, and r²SCAN+rVV10 relaxed it to zero stress. Plain r²SCAN then relaxed its atoms once more. Each site is a random Si atom of a cell. The film only relaxes about the defect, and isn't melted or annealed with it, so an impurity that was there during growth may be bonded otherwise. Our plane-wave PAW DFT code relaxed each charge at fixed volume and spin, first in r²SCAN (500 eV) from distorted starts and from the neighbouring charges' structures, and then in HSE06 (450 eV) from the best of those, at Γ. Spin–orbit coupling and zero-point motion are left out. Charged cells have Kumagai and Oba's correction, and vertical levels that of Gake et al., both in our own code, with the film's dielectric constants from perturbation theory in r²SCAN, at Γ in one to three of its cells.", "known_error": "In our tests, mostly on vacancies, H and main-group guests in oxides and nitrides, a site's thermodynamic level in HSE06 moved by 0.05 eV in VASP at the same structures (root mean square), by 0.2 in a cell four times as large, and by 0.2 with 60% more starts, which moved a mean of six sites by 0.1. Most hardly moved, and a few by 1 eV or more. Those starts moved HSE06's vertical levels by 0.4 eV, and formation energies in both HSE06 and r²SCAN by 0.2, apart from two sites in Si₃N₄. Where we compared them, HSE06's gaps of such cells lay from about 1.5 eV under measured ones (SiO₂ and AlN) to about 1 over (Nb₂O₅), so whether a level near an edge is in a real film's gap isn't settled.", "check_against_measurements": "In HSE06, eleven vertical levels in amorphous oxides were 0.9 eV from measured absorption, photoemission and detrapping energies (root mean square), which misses our bar of 0.6, though an absorption also has the attraction that these leave out. The error in a change was 1.2 eV, against 2.1 for predicting none. HSE06's thermodynamic levels in two silicate glasses failed against redox potentials in melts: under 80% of pairs were in order, and changes were worse than predicting none. A melt compensates each charge and these cells don't, and the errors follow the defect's charge, by about 1 eV for each unit.", "definitions": "A level is the Fermi level at which two relaxed charges are equal in energy, whatever barrier lies between them. A vertical level keeps the atoms of its first charge, and has no attraction between electron and hole. Each method's edges are its own highest filled and lowest empty levels of the same cell with nothing added. They can be tail states, and they and the film's own traps can lie on the miscoordinated atoms that a fast quench leaves. U is the level at which a charge gains an electron less that at which it loses one. It is given only at sites where every carrier is on or beside the defect, and the spin on the Al changes in both steps with no bond between anions made or broken, so its mean needn't be the difference of the mean levels. A carrier counts as spread if under about half of it lies in a sphere of 15 atoms' volume. So small a cell can't hold a shallow, hydrogen-like state. A state with no unpaired electron is spin-restricted. Each method has its own state of each charge, which is the lowest that it found, except that one with a spread carrier has to be 0.7 eV lower to count, and one with a carrier trapped elsewhere 0.5 eV. Charges that weren't tried can be lower, as the film itself can trap further carriers. A bond is any contact within 0.45 Å of the covalent radii's sum that no third atom bridges at over 80°. Formation energies have the Fermi level at the method's own valence edge, and exchange atoms with fcc Al and Si. They leave out what the glass itself gained, where undoing the defect shows a gain. If the Al held all the change, its formal valence would be the charge plus 4. An atom's spin or share is that in its Voronoi cell.", "charges_tried": ["0", "−1"], "site": "5 of 6", "place_angstrom": [6.63, 7.56, 4.73], "bonds_of_the_Si_that_was_there_in_r2scan": "O at 1.59, O at 1.62, O at 1.68, O at 1.68 Å", "the_host_cells_atoms_by_number_of_bonds_in_r2scan": {"La": {"7": 4, "8": 13, "9": 3}, "O": {"2": 2, "3": 37, "4": 31}, "Si": {"4": 20}}, "structure_before_relaxing_made_from_the_r2scan_host": {"lattice_angstrom": [[11.786, 0.058, 0.11], [0.051, 11.281, -0.24], [0.107, -0.241, 11.636]], "positions_angstrom": {"La1": [4.78, 4.21, 3.66], "La2": [4.64, 8.33, 8.77], "La3": [4.33, 10.48, 3.99], "La4": [0.31, 7.92, 4.21], "La5": [5.18, 3.74, 9.41], "La6": [7.48, 11.22, 8.01], "La7": [5.59, -0.11, 11.48], "La8": [0.71, 4.44, 2.29], "La9": [8.58, 6.7, 8.09], "La10": [9.68, 0.58, 11.57], "La11": [11.52, 8.8, 8.54], "La12": [2.45, 5.19, 6.98], "La13": [11.77, 4.0, 9.86], "La14": [10.41, 7.96, 0.88], "La15": [6.3, 6.34, 0.72], "La16": [2.99, 0.35, 8.51], "La17": [12.07, 11.17, 2.31], "La18": [8.87, 5.41, 3.88], "La19": [8.49, 3.2, 6.7], "La20": [7.99, 10.57, 2.6], "O21": [4.79, 10.36, 1.65], "O22": [6.49, 4.02, 1.76], "O23": [2.78, 7.4, 10.29], "O24": [6.23, 8.9, 3.96], "O25": [8.56, 5.87, 1.37], "O26": [8.06, 9.65, 6.59], "O27": [0.55, 6.13, 5.84], "O28": [2.44, 9.76, 0.33], "O29": [11.92, 0.78, 7.49], "O30": [6.97, 8.13, 9.32], "O31": [4.5, 5.45, 10.89], "O32": [4.48, 1.74, 5.13], "O33": [2.77, 1.44, 0.52], "O34": [9.53, 3.14, 4.54], "O35": [11.97, 8.89, 2.26], "O36": [10.41, 8.49, 6.34], "O37": [2.8, 3.29, 2.46], "O38": [3.59, 2.59, 7.53], "O39": [2.21, 9.66, 9.34], "O40": [0.2, 4.15, 7.41], "O41": [1.77, 1.69, 9.85], "O42": [11.02, 6.5, 8.27], "O43": [6.56, 6.21, 3.85], "O44": [0.2, 0.73, 0.2], "O45": [4.75, 5.94, 8.18], "O46": [3.5, 8.15, 1.96], "O47": [9.35, 1.18, 7.39], "O48": [9.44, 8.17, 9.94], "O49": [12.16, 8.43, 10.85], "O50": [7.64, 8.42, 0.37], "O51": [4.57, 5.13, 5.78], "O52": [6.71, 3.13, 4.75], "O53": [9.6, 1.11, 2.65], "O54": [2.24, 4.91, 9.64], "O55": [4.41, 5.82, 2.05], "O56": [9.76, 5.34, 6.28], "O57": [11.77, 2.39, 3.24], "O58": [9.77, 10.25, 0.97], "O59": [2.67, 7.62, 7.2], "O60": [8.24, 7.52, 5.2], "O61": [10.84, 5.45, 0.23], "O62": [4.05, 9.81, 6.74], "O63": [7.81, 10.37, 10.43], "O64": [10.66, 1.94, 9.59], "O65": [0.79, 3.28, 0.23], "O66": [5.9, 7.36, 6.23], "O67": [2.18, 6.11, 0.66], "O68": [10.77, 6.39, 3.15], "O69": [6.58, 1.52, 6.77], "O70": [6.47, 0.42, 4.32], "O71": [4.89, 1.89, 2.09], "O72": [7.13, 4.95, 10.31], "O73": [6.96, 5.07, 7.14], "O74": [2.68, 8.84, 4.7], "O75": [7.47, 2.58, 9.24], "O76": [2.68, 0.6, 3.01], "O77": [1.42, 9.88, 6.72], "O78": [2.5, 3.5, 5.28], "O79": [9.9, 3.74, 2.1], "O80": [10.26, 10.76, 8.91], "O81": [7.21, 1.38, 1.05], "O82": [5.1, -0.34, 9.29], "O83": [2.03, 6.26, 3.23], "O84": [5.51, 2.39, 11.3], "O85": [0.24, 10.82, 4.57], "O86": [9.04, 3.42, 11.34], "O87": [2.29, 0.83, 6.03], "O88": [9.29, 4.47, 8.9], "O89": [9.38, 9.58, 4.1], "O90": [4.91, 8.66, 11.22], "Si91": [6.12, 2.6, 1.15], "Si92": [2.94, 5.83, 10.77], "Si93": [0.93, 11.26, 5.9], "Si94": [3.02, 6.6, 2.03], "Si95": [10.56, 0.88, 8.4], "Si96": [10.17, 2.49, 3.23], "Si97": [5.58, 5.83, 6.78], "Si98": [6.15, 1.7, 5.23], "Si99": [3.16, 2.26, 5.98], "Si100": [2.76, 8.93, 6.3], "Si101": [3.22, 1.8, 2.07], "Si102": [3.91, 9.25, 0.87], "Si103": [1.92, 8.78, 10.65], "Si104": [1.44, 1.59, 11.42], "Si105": [9.08, 8.95, 5.56], "Si106": [8.24, 3.81, 9.94], "Si107": [8.0, 8.72, 10.49], "Si108": [11.24, 5.53, 6.93], "Si109": [9.53, 4.71, 0.82], "Al110": [6.63, 7.56, 4.73]}}, "gap_in_hse06_ev": 5.53, "gap_in_r2scan_ev": 4.51, "levels": [{"charges": "0/−1", "above_valence_edge_in_hse06_ev": 1.29, "below_conduction_edge_in_hse06_ev": 4.24, "above_valence_edge_in_r2scan_ev": 0.79, "notes_on_hse06": ["Here a carrier lies mainly on the film's atoms beyond the defect's first neighbours at charge 0, in a trap that the film has anyway or that the defect made."]}], "states_in_hse06": [{"charge": "0", "unpaired_electrons": 1, "carriers": "some trapped elsewhere in the film", "lowest_of_the_charges_tried_at_fermi_levels": "below 1.29 eV", "formation_energy_in_r2scan_ev": 1.45, "bonds_of_the_added_Al": "O at 1.73, O at 1.74, O at 1.81, O at 1.84 Å", "atoms_with_most_spin": [{"atom": "O58", "spin": 0.79, "from_the_added_atom_angstrom": 5.0, "bonds": "La at 2.44, La at 2.48, La at 2.51 Å"}, {"atom": "O50", "spin": 0.15, "from_the_added_atom_angstrom": 4.4, "bonds": "Si at 1.63, La at 2.48, La at 2.99 Å"}], "other_minima": [{"uncorrected_energy_over_this_in_hse06_ev": 0.92, "unpaired_electrons": 1, "carriers": "on or beside the defect"}], "unpaired_electrons_tried_in_either_method": [1], "starts": {"HSE06": 4, "r²SCAN": 12}, "largest_force_ev_per_angstrom": 0.035, "relaxed_positions_of_atoms_that_moved_over_0.15_angstrom": {"La1": [4.93, 4.35, 3.65], "La4": [0.48, 7.81, 4.06], "La6": [7.73, 10.88, 7.82], "La7": [5.74, -0.21, 11.5], "La9": [8.42, 6.54, 8.33], "La10": [9.58, 0.66, 11.71], "La11": [11.41, 8.76, 8.39], "La12": [2.4, 5.36, 6.81], "La16": [3.15, 0.36, 8.58], "La17": [12.37, 11.36, 2.51], "La18": [9.08, 5.48, 3.84], "La20": [8.15, 10.41, 3.23], "O21": [4.59, 10.44, 1.61], "O22": [6.38, 4.08, 1.55], "O26": [8.83, 8.71, 7.38], "O27": [0.32, 5.94, 5.56], "O28": [2.27, 9.7, 0.34], "O29": [11.81, 1.13, 7.59], "O30": [6.92, 8.1, 9.53], "O32": [4.49, 1.5, 5.32], "O33": [2.62, 1.35, 0.7], "O35": [11.52, 9.2, 2.42], "O36": [10.93, 8.74, 5.92], "O38": [3.77, 2.66, 7.63], "O39": [2.38, 9.66, 9.36], "O41": [1.73, 1.47, 9.93], "O42": [10.88, 6.56, 8.07], "O43": [6.88, 6.08, 3.85], "O44": [0.07, 0.71, 0.36], "O45": [4.57, 6.11, 8.05], "O46": [3.32, 8.24, 2.06], "O47": [9.24, 1.28, 7.67], "O48": [9.43, 8.02, 10.14], "O50": [7.58, 8.56, 0.48], "O51": [4.57, 5.6, 5.58], "O52": [6.58, 3.09, 4.9], "O55": [4.58, 6.05, 2.08], "O56": [9.6, 5.25, 6.28], "O58": [9.34, 10.01, 1.08], "O59": [2.09, 7.73, 7.04], "O60": [8.66, 7.89, 4.76], "O61": [10.85, 5.37, 0.09], "O62": [3.94, 9.7, 6.83], "O64": [10.63, 1.89, 9.86], "O66": [6.4, 7.32, 6.44], "O68": [10.99, 6.38, 2.83], "O69": [6.73, 1.2, 6.68], "O70": [6.43, 0.49, 4.11], "O72": [7.28, 5.07, 10.23], "O73": [6.67, 4.86, 7.31], "O74": [2.48, 9.13, 4.73], "O76": [2.79, 0.75, 3.19], "O77": [1.35, 10.21, 6.86], "O78": [2.83, 3.6, 5.32], "O81": [7.21, 1.52, 0.85], "O82": [5.24, -0.5, 9.3], "O83": [2.17, 6.18, 3.25], "O84": [5.34, 2.32, 11.17], "O85": [0.17, 11.3, 4.68], "O87": [2.24, 1.09, 6.26], "O88": [9.38, 4.32, 8.9], "O89": [8.77, 10.38, 5.45], "Si91": [6.02, 2.65, 0.97], "Si93": [0.85, 11.58, 6.05], "Si95": [10.53, 0.95, 8.57], "Si99": [3.3, 2.32, 6.1], "Si100": [2.51, 9.11, 6.34], "Si102": [3.76, 9.28, 0.9], "Si105": [9.34, 8.93, 5.85], "Si108": [11.12, 5.5, 6.85], "Al110": [6.85, 7.59, 4.71]}}, {"charge": "−1", "unpaired_electrons": 0, "lowest_of_the_charges_tried_at_fermi_levels": "above 1.29 eV", "formation_energy_in_r2scan_ev": 2.24, "correction_included_in_hse06_ev": 0.08, "bonds_of_the_added_Al": "O at 1.72, O at 1.74, O at 1.81, O at 1.83 Å", "unpaired_electrons_tried_in_either_method": [0], "starts": {"HSE06": 1, "r²SCAN": 10}, "largest_force_ev_per_angstrom": 0.016, "relaxed_positions_of_atoms_that_moved_over_0.15_angstrom": {"La4": [0.48, 7.74, 4.09], "La6": [7.66, 10.82, 7.83], "La9": [8.41, 6.56, 8.36], "La10": [9.58, 0.43, 11.79], "La11": [11.41, 8.79, 8.35], "La12": [2.4, 5.33, 6.91], "La17": [12.29, 11.29, 2.52], "La20": [8.15, 10.49, 3.1], "O21": [4.56, 10.44, 1.55], "O24": [6.24, 9.05, 3.87], "O26": [8.84, 8.73, 7.36], "O27": [0.37, 5.94, 5.68], "O28": [2.2, 9.61, 0.38], "O29": [11.8, 1.02, 7.65], "O31": [4.55, 5.59, 10.82], "O32": [4.47, 1.61, 5.29], "O35": [11.69, 9.09, 2.43], "O36": [10.9, 8.74, 5.89], "O38": [3.72, 2.68, 7.63], "O41": [1.72, 1.52, 9.92], "O42": [10.89, 6.58, 8.12], "O43": [6.78, 6.15, 3.73], "O44": [0.15, 0.68, 0.37], "O45": [4.59, 6.1, 8.07], "O46": [3.64, 8.05, 1.78], "O47": [9.22, 1.21, 7.71], "O48": [9.27, 7.98, 10.21], "O49": [12.06, 8.43, 10.71], "O50": [7.2, 8.44, 0.36], "O51": [4.55, 5.51, 5.63], "O52": [6.62, 3.12, 4.98], "O56": [9.6, 5.26, 6.33], "O58": [9.38, 10.05, 1.12], "O59": [2.24, 7.74, 6.98], "O60": [8.62, 7.84, 4.78], "O64": [10.61, 1.87, 9.89], "O66": [6.32, 7.33, 6.38], "O68": [10.93, 6.32, 2.95], "O69": [6.69, 1.21, 6.73], "O70": [6.41, 0.53, 4.15], "O72": [7.25, 5.08, 10.28], "O73": [6.71, 4.89, 7.33], "O74": [2.52, 9.12, 4.63], "O75": [7.36, 2.7, 9.24], "O76": [2.72, 0.71, 3.12], "O77": [1.36, 10.17, 6.77], "O78": [2.72, 3.61, 5.34], "O85": [0.09, 11.33, 4.69], "O87": [2.2, 1.09, 6.23], "O88": [9.38, 4.34, 8.96], "O89": [8.72, 10.36, 5.38], "O90": [4.67, 8.92, 11.03], "Si93": [0.81, 11.56, 6.04], "Si94": [3.11, 6.52, 1.92], "Si95": [10.5, 0.9, 8.63], "Si99": [3.25, 2.35, 6.1], "Si100": [2.56, 9.12, 6.24], "Si102": [3.77, 9.3, 0.77], "Si105": [9.31, 8.93, 5.81], "Si107": [7.84, 8.69, 10.56], "Al110": [6.8, 7.62, 4.65]}}]}